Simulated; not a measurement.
{"formula": "Cs3RbCd2Sn2", "space_group": "Pm", "property": "relaxed structure and formation energy", "method": {"name": "r²SCAN", "program": "dft", "known_error": "On alloys and other crystals with few anions or none in our tests, it missed measured formation enthalpies by 0.05 eV per atom and volumes by 1.5% on average. Its competing phases and elements may have used any of our builds. Put on one zero, their energies agreed within 0.13 meV per atom in nine of ten, but about one magnetic run in fifty ended in another state."}, "notes": ["A learned potential took the relaxation's first steps, and DFT finished it. No distortion of lower symmetry was looked for, except any that an order of spins or orbitals brings, so the crystal may be unstable against one.", "The values with spin–orbit coupling rest on a further run, with no atom moved. All the others leave it out.", "The hull is built from a list of measured and predicted phases of these elements, in the same method. Most of those were relaxed by a learned potential and then loosely by DFT, which in a few left the potential's cell as it was.", "A label such as Cs1 counts that element's sites, in the structure's order.", "The formation energy is relative to bcc Cs, bcc Rb, hcp Cd and grey Sn.", "Our list of phases has no other structure of this formula, so none was compared."], "caution": "Some of these results are doubtful; see the notes after them.", "values": {"formation_energy_eV_per_atom": -0.293, "energy_above_hull_meV_per_atom": 2, "cohesive_energy_eV_per_atom": 1.73, "band_gap_eV": 0.49, "gap_is_direct": true, "least_direct_gap_eV": 0.49, "density_g_per_cm3": 4.3, "volume_Å3_per_atom": 45.67, "magnetic_order": "none", "formation_energy_with_spin_orbit_eV_per_atom": -0.295, "band_gap_with_spin_orbit_eV": 0.49, "least_direct_gap_with_spin_orbit_eV": 0.49, "dimensions_of_bonding": 3, "is_polar": true, "nearest_neighbours_Å": {"Cd–Sn": 2.77, "Rb–Sn": 3.98, "Cs–Rb": 4.0, "Cs–Sn": 4.0, "Cs–Cs": 4.02}, "neighbours": {"Cs1": "5 Cs at 4.02 to 4.97 Å, 4 Cd (2 at 4.08 and 2 at 4.41 Å), 4 Sn (1 at 4.09, 1 at 4.11 and 2 at 4.23 Å) and 2 Rb at 4.33 Å", "Cs2": "4 Sn (1 at 4.00, 1 at 4.03 and 2 at 4.04 Å), 5 Cs at 4.02 to 4.97 Å, 4 Cd (2 at 4.11 and 2 at 4.62 Å) and 2 Rb at 4.41 Å", "Cs3": "3 Rb (1 at 4.00, 1 at 4.71 and 1 at 4.94 Å), 4 Cd (2 at 4.09 and 2 at 4.36 Å), 4 Sn (1 at 4.13, 1 at 4.14 and 2 at 4.18 Å) and 4 Cs (2 at 4.35 and 2 at 4.37 Å)", "Rb": "4 Sn (1 at 3.98, 1 at 4.05 and 2 at 4.06 Å), 7 Cs at 4.00 to 4.94 Å and 2 Cd at 4.07 Å [2 more Cd at 4.70 Å]", "Cd": "2 Sn at 2.77 Å (177° apart), 2 Cd at 3.46 and 3.49 Å, 1 Rb at 4.07 Å and 6 Cs at 4.08 to 4.62 Å", "Sn1 and Sn2": "2 Cd at 2.77 Å (77 to 78° apart), 6 Cs at 4.00 to 4.23 Å and 2 Rb at 3.98 to 4.06 Å"}, "lowest_mixture_of_other_formulas": [{"formula": "Cs2CdSn", "space_group": "Cmcm", "share_of_atoms": 0.75, "formation_energy_eV_per_atom": -0.301, "structure_is_by_analogy": true}, {"formula": "Rb2CdSn", "space_group": "Cmcm", "share_of_atoms": 0.25, "formation_energy_eV_per_atom": -0.279, "structure_is_by_analogy": true}], "energy_above_that_mixture_meV_per_atom": 2}, "structure": {"cell": {"a": 7.262, "b": 6.952, "c": 7.577, "beta": 107.23}, "sites": [["Cs", "1a", 0, 0, 0], ["Cs", "1a", 0.345, 0, 0.6722], ["Cs", "1b", 0.0641, 0.5, 0.3619], ["Rb", "1b", 0.7245, 0.5, 0.6925], ["Cd", "2c", 0.5315, 0.249, 0.1864], ["Sn", "1a", 0.7741, 0, 0.4346], ["Sn", "1b", 0.3028, 0.5, 0.9288]], "relaxed_in": "r²SCAN", "before_relaxation": {"source": "a calculated one from the Open Quantum Materials Database", "space_group": "Pm", "cell": {"a": 7.396, "b": 7.04, "c": 7.467, "beta": 107.11}, "sites": [["Cs", "1a", 0, 0, 0], ["Cs", "1a", 0.3409, 0, 0.6622], ["Cs", "1b", 0.0437, 0.5, 0.3654], ["Rb", "1b", 0.7021, 0.5, 0.7031], ["Cd", "2c", 0.5215, 0.2501, 0.185], ["Sn", "1a", 0.7717, 0, 0.4326], ["Sn", "1b", 0.2788, 0.5, 0.9296]]}}, "notes_on_the_results": {"notes": ["With a gap as narrow as this crystal's, r²SCAN can put the wrong valley lowest, as it does in Ge.", "No moments survive from a start with parallel spins.", "The band gap is direct, at Γ.", "In r²SCAN, a gap as narrow as this crystal's is often half the real one, or less."]}, "run_times": {"relaxation_and_ground_state": ["The learned potential PET-MAD, first guess at the structure, which DFT may not use (8 atoms): 15 s on 4 vCPUs (AMD EPYC).", "r²SCAN single point, 3 runs (8 atoms): from 18 s (36 k-points) to 73 s (128 k-points) on 4 vCPUs (Intel Xeon), summing to 2.1 min.", "r²SCAN relaxation, 2 runs (8 atoms): 8 s (120 k-points, 2 steps) and 79 s (60 k-points, 6 steps) on 16 vCPUs.", "r²SCAN single point with band energies (8 atoms, 72 k-points, bands at 126 k-points): 14 s on 16 vCPUs (AMD EPYC).", "r²SCAN single point with band energies (8 atoms, 72 k-points, bands at 5 k-points): 36 s on 4 vCPUs (Intel Xeon).", "r²SCAN+SOC single point with band energies (8 atoms, 36 k-points, bands at 13 k-points): 15 s on 16 vCPUs (AMD EPYC).", "Together these used 43 vCPU-minutes."]}}